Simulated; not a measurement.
{"formula": "Zr2TeSe3", "space_group": "Cc", "property": "spin–orbit splittings at the band edges", "method": {"name": "r²SCAN with spin–orbit coupling", "program": "dft", "known_error": "In our tests on 11 semiconductors with no atom heavier than tellurium, r²SCAN's split-off energies were typically 5% under the measured ones (in Carrier and Wei, arXiv:cond-mat/0403409), while its gaps are usually too narrow, and its spin splittings have had only one test against measurement (Sakano et al., arXiv:1205.3005)."}, "notes": ["The bands, and so the gap, were made self-consistent with spin–orbit coupling, with no atom moved.", "The remaining notes are on the crystal's structure and ground state.", "The ground state's two gaps alone don't show whether spin–orbit coupling has inverted the bands.", "With spin–orbit coupling a gap in r²SCAN+rVV10 is usually too narrow, unless the bands are inverted, so it needn't be nearer the real one than the gap without."], "caution": "Some of these results are doubtful; see the notes after them.", "structure": {"cell": {"a": 13.845, "b": 7.687, "c": 6.658, "beta": 108.36}, "sites": [["Zr", "4a", 0, 0.1217, 0], ["Zr", "4a", 0.0037, 0.3712, 0.4974], ["Te", "4a", 0.3609, 0.126, 0.2396], ["Se", "4a", 0.1169, 0.3764, 0.2369], ["Se", "4a", 0.1176, 0.1267, 0.7458], ["Se", "4a", 0.3824, 0.3759, 0.7543]], "relaxed_in": "r²SCAN+rVV10", "starting_structure": "a calculated one from the Open Quantum Materials Database"}, "values": {"r²SCAN_gap_without_the_coupling_eV": 0.26, "r²SCAN_gap_with_the_coupling_eV": 0.08, "valence_top_at": "Γ", "conduction_bottom_at": "Γ", "valence_spin_splitting_meV": 0, "valence_spin_splitting_coefficient_α_eV_Å": "under 0.05", "conduction_spin_splitting_meV": 0, "conduction_spin_splitting_coefficient_α_eV_Å": 0.06}, "ground_state": {"method": "r²SCAN+rVV10", "program": "dft", "energy_above_hull_meV_per_atom": 17, "magnetic_order": "none"}, "notes_on_the_results": {"notes": ["In so narrow a gap the coupling may have inverted the bands, which this calculation doesn't check.", "r²SCAN's gap with the coupling, 0.08 eV, is well under HSE06's with spin–orbit coupling, 0.32, which can make the spin splittings many times too large.", "Without the coupling, the valence edge at Γ has three levels within 316 meV. With it, the second pair of levels there lies 168 meV lower than the first, and the third 776 meV lower. The closest fit to one threefold level has a split-off energy of 641 meV. That doesn't count as a value, since levels so far apart may be unrelated, and fit by chance.", "Without the coupling, the conduction edge isn't a threefold level that lies clear of the other bands, so it gets no split-off energy.", "Spins at the valence edge: the band's two branches lie within 1 meV of each other. Near Γ they have no splitting that is linear in k, or one with a coefficient under 0.05 eV Å. The fit gives about 0.027, which is too small to be resolved here.", "Spins at the conduction edge: the band's two branches lie within 1 meV of each other. Near Γ they part by 2αk, with a linear coefficient α of 0.06 eV Å along [0 1 0], under 0.05 roughly along [0 0 1], and next to nothing at right angles to both. The spins mix Rashba's pattern with Dresselhaus's. Their component along any one axis makes up at most 86% of their squared length, with each direction of k weighted by its splitting squared. Rashba's pattern makes up 31% of the spins' squared length, with the same weights.", "The remaining notes are on the crystal's structure and ground state.", "Another structure of this formula, one from Alexandria in space group C2/m, lies 10 meV per atom below the crystal.", "In r²SCAN+rVV10, a gap as narrow as this crystal's is often half the real one, or less."]}, "run_times": {"this_property": ["r²SCAN single point, 2 runs (12 atoms): 13 s (30 k-points) and 28 s (135 k-points) on 4 vCPUs (AMD EPYC).", "r²SCAN single point with band energies (12 atoms, 72 k-points, bands at 112 k-points): 26 s on 16 vCPUs (AMD EPYC).", "r²SCAN single point with band energies (12 atoms, 72 k-points, bands at 26 k-points): 28 s on 4 vCPUs (AMD EPYC).", "r²SCAN+SOC single point with band energies (12 atoms, 48 k-points, with a search for the band edges over many further k-points): 87 s on 16 vCPUs (AMD EPYC).", "Together these used 35 vCPU-minutes."]}}